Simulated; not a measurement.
{"formula": "Er2(CO3)3", "space_group": "I2_13", "property": "refractive index and optical absorption", "method": {"name": "r²SCAN by independent particles, moved to HSE06's gap, without excitons, local fields, phonons or spin–orbit coupling", "program": "our DFT code", "known_error": "We have no test with 4f electrons held in the core, and in our tests on 54 other crystals with direct gaps over 1.2 eV, it missed the refractive index measured below the gap by 3% on average."}, "notes": ["The 4f electrons of Er are held in the core, so every transition from or to them is missing, and the real crystal can absorb light below these onsets.", "The onsets share the error of HSE06's gap. In our tests on 19 crystals other than halides to which it gave over 6 eV, HSE06 missed the measured gap, mostly an edge of absorption, by 0.65 eV on average, and was usually too narrow.", "Coordinates of k are in the reciprocal axes of the conventional cell.", "The remaining notes are on the crystal's structure and ground state.", "Er is calculated as trivalent, with its 4f electrons held in the core, so their moment and levels are left out. Its PAW file is pslibrary's, regenerated with an added f projector that was set by agreement with VASP.", "The gap in r²SCAN is usually too narrow, but the 4f levels that are left out, above all Pr's and Tb's, can really lie inside a wide gap, and make the real one narrower still."], "structure": {"cell": {"a": 9.032}, "sites": [["Er", "8a", 0.0292, 0.0292, 0.0292], ["C", "12b", 0.339, 0, 0.25], ["O", "12b", 0.4808, 0, 0.25], ["O", "24c", -0.0011, 0.1267, 0.2704]], "relaxed_in": "r²SCAN", "starting_structure": "a guess, made by putting other elements into another crystal's structure, and relaxing or resizing it with learned potentials"}, "values": {"refractive_index_at_long_wavelengths": 1.63, "electronic_permittivity": 2.65, "refractive_index_at_589_nm": 1.64, "abbe_number": 62, "onset_of_direct_absorption_at_1_per_μm_eV": 7.93, "onset_above_band_gap_eV": 0.09, "onset_of_direct_absorption_at_10_per_μm_eV": 8.13, "direct_absorption_at_589_nm_per_μm": 0, "efficiency_of_an_ideal_solar_cell_0.5_μm_thick_by_direct_absorption_percent": 0.0}, "ground_state": {"method": "r²SCAN", "program": "our DFT code", "energy_above_hull_meV_per_atom": 0, "magnetic_order_without_4f_moments": "none"}, "notes_on_the_results": {"notes": ["Every transition is moved up by 1.26 eV, which makes the least direct gap 7.93 eV, as in HSE06. The band gap in HSE06 is 7.84 eV, and without phonons nothing is absorbed between the two.", "The transition across r²SCAN's least direct gap, at a point near k = (0.56, 0, 0), is weak: its Kane energy 2|p|²/m is 0.18 eV, as a mean over polarisations. The first transition at that point whose mean Kane energy is 1 eV or more lies 0.33 eV higher.", "Up to 15 eV, the mean ε₂, smoothed by 0.1 eV, has peaks of 3.2 at 8.4 eV and 4.1 at 9.7 eV."]}, "run_times": {"this_property": ["Our DFT code, HSE06 single point with band energies (28 atoms, 3×3×3 k-mesh, bands at 5 k-points): 3.2 min on 16 vCPUs (Intel Xeon).", "Our DFT code, r²SCAN single point with independent-particle optics (28 atoms, 4×4×4 k-mesh, 200 bands, k·p interpolation between the k-points): 1.9 min on 4 vCPUs (Intel Xeon).", "Our DFT code, r²SCAN single point with independent-particle optics (28 atoms, 4×4×4 k-mesh, 1 k-point for the optics, 81 empty bands): 58 s on 4 vCPUs (Intel Xeon).", "Together these used 62 vCPU-minutes."]}}